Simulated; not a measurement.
{"formula": "BaAg2SiTe4", "space_group": "I222", "property": "orbital make-up of the electronic states", "method": {"name": "r²SCAN+rVV10, with Löwdin's projections of the states", "program": "our DFT code", "known_error": "In our tests on 61 crystals, our DFT code and VASP agreed within 0.05 eV on a centre and 1 point on a share nine times in ten, but another choice of orbitals often changes a share by 10 to 60% of itself, and typically moves a centre by 0.1 eV, or by 0.3 for an early metal's d and 0.7 for a metal's p."}, "notes": ["Our DFT code projects the states on free atoms' orbitals, made orthogonal by Löwdin's method, and our own script averages over energy, so counts and shares are approximate.", "A shell's centre is the mean energy of the middle 80% of its filled states, over all its element's atoms, and its marks are the means around their 10% and 90% points. Its count includes its share of the bonds, so a formally empty shell has one too.", "Energies are from the Fermi level, and states are counted down to −12 eV, or −17 for Ba 5p, Si 3p, Te 5s and Te 5p. A shell may have gaps between its marks, so its centre is a mean and needn't be a level. Weight in a distant band can pull a mark far out, and the centre too.", "Densities of states are of both spins, and are converged to about 5%, except beside narrow peaks and in dips. Those at the Fermi level are averaged over about 0.1 eV, so beside a steep edge they take in its tail.", "The rest of the states lies in shells that aren't named, such as most elements' outer s, or in no orbital, as between the atoms. Most metals' empty p shells aren't projected on, so their neighbours' counts and shares take in part of that weight.", "The empty d shell of Ba is projected on for the shares, and not for the counts.", "The d shell of Ba is wide enough to take in part of the neighbours' states, so its weight at the Fermi level can be too high.", "These states are calculated without spin–orbit coupling, which would split Ba 5p and Te 5p.", "The remaining notes are on the crystal's structure and ground state.", "r²SCAN+rVV10 puts Cu's and Ag's filled d levels too high, so such a compound's gap is typically 0.6 to 1.1 eV too narrow, and can close."], "values": {"filled_shells": {"Ag 4d": {"electrons_per_atom": 9.9, "centre_eV": -4.74, "lower_mark_eV": -5.5, "upper_mark_eV": -3.5}, "Ba 5p": {"electrons_per_atom": 6.0, "centre_eV": -14.34, "lower_mark_eV": -14.4, "upper_mark_eV": -13.8}, "Si 3p": {"electrons_per_atom": 2.5, "centre_eV": null, "lower_mark_eV": null, "upper_mark_eV": -3.1}, "Te 5s": {"electrons_per_atom": 1.8, "centre_eV": -11.84, "lower_mark_eV": -13.3, "upper_mark_eV": -7.5}, "Te 5p": {"electrons_per_atom": 4.7, "centre_eV": -3.31, "lower_mark_eV": -6.0, "upper_mark_eV": -1.6}}, "states_at_the_fermi_level_per_eV_per_atom": 0.019, "mean_states_per_eV_per_atom_in_ranges_from_the_fermi_level": {"−1.5 to 0 eV": 0.16, "−0.3 to 0 eV": 0.021, "0 to 0.3 eV": 0.024, "0 to 1.5 eV": 0.24}, "shares_at_the_fermi_level_percent": {"Te 5p": 54, "Ba 5d": 12, "Ag 4d": 10, "Si 3p": 1, "the rest": 23}, "states_at_the_fermi_level_per_eV_per_atom_of_its_element": {"Ag 4d": 0.007, "Ba 5d": 0.019, "Si 3p": 0.001, "Te 5s": 0.0, "Te 5p": 0.021}}, "structure": {"cell": {"a": 7.485, "b": 7.745, "c": 8.685}, "sites": [["Ag", "4i", 0, 0, 0.3258], ["Ba", "2b", 0.5, 0, 0], ["Si", "2d", 0, 0.5, 0], ["Te", "8k", 0.1942, 0.3069, 0.8372]], "relaxed_in": "r²SCAN+rVV10", "starting_structure": "a calculated one, made by putting other elements into a structure from the Materials Project or the Crystallography Open Database and relaxing it with the learned potential PET-OMat"}, "ground_state": {"method": "r²SCAN+rVV10", "program": "our DFT code", "energy_above_hull_meV_per_atom": 13, "magnetic_order": "none"}, "notes_on_the_results": {"notes": ["Part of Si 3p lies far down, among the s bands, which pull its lower mark down to −12.0 eV, and can pull its centre too, which comes out at −6.07 eV, so neither is given as a value.", "Within 1.5 eV of the Fermi level the density of states, per eV and atom and averaged over about 0.1 eV, is highest (0.49) at +0.90 eV. Within 1.5 eV of the Fermi level it is lowest (0.015) at −0.05 eV."]}, "run_times": {"this_property": ["Our DFT code, r²SCAN+rVV10 single point with density of states, 2 runs (8 atoms, 6×6×6 k-mesh, 12×12×12 k-mesh for the density of states): 51 to 53 s each on 16 vCPUs (AMD EPYC).", "Of these, the runs added for the analysis of the shells (methods run: r²SCAN+rVV10) used 14 vCPU-minutes.", "Of these, the runs added for the analysis of the Fermi level (methods run: r²SCAN+rVV10) used 14 vCPU-minutes.", "A calculation may also rest on runs that weren't added for it."]}}